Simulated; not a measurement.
{"formula": "Zr2GaTe", "space_group": "Cmcm", "property": "optical response and colour of a metal", "method": {"name": "r²SCAN+rVV10", "program": "dft", "known_error": "In our tests on 21 metals, its reflectance near 633 nm missed the measured one by 4 percentage points in the median, but by 19 to 28 in copper, TiN and AuAl₂, and in an earlier test by 38 in VN."}, "notes": ["The spectrum is that of independent particles, without local fields or spin–orbit coupling. The free electrons' damping isn't calculated, but taken as 0.1 eV. The transitions between bands are smeared by 0.1 eV, and their lifetimes, which would smooth peaks and dips, are left out.", "A reflectance is a flat surface's at normal incidence, and the colour is that of its mirror reflection in daylight. They and ε are means over polarisations. The film is free-standing and has that mean ε, and the sunlight is AM1.5G. The sphere is far smaller than the wavelength, and a value for a range is a mean over photon energy. The dip is the lowest clear local minimum from 390 to 750 nm, and its place is only rough.", "Local fields would change ε most for light polarised perpendicular to its layers.", "The lowest plasmon is taken as the first energy at which ε₁ rises through zero with an ε₂ under 2, or under 5 if that zero is sharp. The strongest peak of energy loss can lie far higher. Over 8 eV ε₁ often grazes zero, so the plasmon can be many eV wide, and another zero could have counted. Its energy hasn't been tested against measurement."], "structure": {"cell": {"a": 3.808, "b": 24.277, "c": 3.834}, "sites": [["Zr", "4c", 0, 0.0645, 0.25], ["Zr", "4c", 0, 0.3548, 0.25], ["Ga", "4c", 0, 0.4677, 0.25], ["Te", "4c", 0, 0.1915, 0.25]], "relaxed_in": "r²SCAN+rVV10", "starting_structure": "a guess, made by putting other elements into another crystal's structure, and relaxing or resizing it with learned potentials"}, "values": {"unscreened_plasma_energy_of_free_electrons_eV": 3.03, "least_unscreened_plasma_energy_over_polarisations_eV": 2.21, "polarisation_of_plasmon_and_onset": "along c", "lowest_plasmon_eV": 17.15, "interband_onset_eV": null, "reflectance_percent": {"450 nm": 40, "550 nm": 41, "633 nm": 43, "650 nm": 43}, "permittivity_at_633_nm": {"ε1": 5.2, "ε2": 14}, "dip_in_reflectance": {"wavelength_nm": 410, "reflectance_percent": 40}, "interband_ε2": {"0.5 eV": 18, "0.75 eV": 21, "1 eV": 22, "1.25 eV": 24, "1.5 eV": 20, "2 eV": 13, "3 eV": 12, "5 eV": 9.1}, "colour_CIELAB": {"L*": 70, "a*": 1, "b*": 1, "C*": 2}, "sunlight_absorbed_by_an_opaque_piece_percent": 53, "daylight_through_a_10_nm_film_percent": 33, "width_of_hyperbolic_range_eV": 0.0, "absorption_of_a_small_sphere_in_water_um2_per_um3": {"400 to 700 nm": 14, "700 to 1350 nm": 6.0}, "mean_interband_ε2_from_800_to_2500_nm": 21}, "ground_state": {"method": "r²SCAN+rVV10", "program": "dft", "energy_above_hull_meV_per_atom": 0, "magnetic_order": "none"}, "notes_on_the_results": {"notes": ["The free electrons' plasma energy is 3.03 eV (3.0 along a, 2.2 along b and 3.7 along c). The plasmon is given for light polarised along c, where the crystal conducts best. That polarisation's ε₁ first rises through zero at 0.73 eV, but with an ε₂ of 24 that is too damped to count as a plasmon. The lowest zero that is sharp, or has little loss, is the plasmon at 17.15 eV.", "Up to 8 eV, the mean ε₂ of the transitions between bands has a local peak of 25 at 1.2 eV. For light polarised along c, the ε₂ of the transitions between bands is already over 1 at 0.3 eV, the lowest energy that is looked at, so no onset is given. A clear window, in which it stays under 1 just above the plasmon, is looked for only where the plasmon lies under 5 eV.", "At 633 nm, depending on the polarisation, it reflects 43% along a, 40% along b and 44% along c, a contrast of 4 points.", "The absorption of a small sphere of it in water has no strong, clear peak between 0.5 and 5 eV, but rises to 53 μm² per μm³ by 5 eV. The sphere's plasmon needs ε₁ near −3.5 and a small ε₂.", "From 4.77 eV to 5.56 eV, ε₁ is negative for one polarisation and positive for another, and that is the widest of several such stretches. But to count as hyperbolic it has to be larger in size than ε₂ in both, and no such range is 0.05 eV wide. Within that stretch it comes nearest at 5.29 eV, where ε is 0.92 + 7.5i along a, 0.42 + 8.0i along b and −0.94 + 8.0i along c."]}, "run_times": {"this_property": ["r²SCAN+rVV10 single point with independent-particle optics (8 atoms, 495 k-points, 71 empty bands): 20 min on 4 vCPUs (AMD EPYC)."]}}